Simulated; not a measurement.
{"formula": "InNbB2O6", "space_group": "Pmn2_1", "property": "infrared spectrum", "method": {"name": "r²SCAN, from the harmonic vibrations at Γ and the Born charges", "program": "dft", "known_error": "In our tests of r²SCAN on 200 measured infrared and Raman lines of 41 crystals, half of the frequencies were within 1.6% and nine in ten within 7%, soft ones worst, but no intensity was compared with a measurement."}, "notes": ["By symmetry, the optical modes are 13A2, seen in Raman spectra alone; and 16A1 + 12B1 + 16B2, seen in both Raman and infrared spectra.", "Only a few kinds of bond are examined in naming a mode's motion, so it may also stretch others.", "The lines are at their harmonic, transverse frequencies, and a negative one is imaginary. Stability away from Γ wasn't calculated. Intensities are areas, averaged over directions and for a mole of the formula as it's written. A relative one has the largest as 100, and is null where symmetry forbids the line. Brackets give the direction of the field that is absorbed. Only the main shares of the kinetic energy are given.", "The remaining notes are on the crystal's structure and ground state.", "The gap in r²SCAN is typically 20 to 30% too narrow, by our tests."], "caution": "Some of these results are doubtful; see the notes after them.", "structure": {"cell": {"a": 7.544, "b": 3.966, "c": 9.432}, "sites": [["In", "2a", 0, 0.1335, 0], ["Nb", "2a", 0, 0.6795, 0.3902], ["B", "4b", 0.1652, 0.471, 0.6785], ["O", "2a", 0, 0.1303, 0.3936], ["O", "2a", 0, 0.4117, 0.7413], ["O", "4b", 0.1799, 0.6187, 0.5497], ["O", "4b", 0.1912, 0.6289, 0.2532]], "relaxed_in": "r²SCAN", "starting_structure": "a calculated one from the Open Quantum Materials Database"}, "values": {"infrared_active_lines": 44, "strongest_line_cm-1": 1323, "its_intensity_km_per_mol": 3654, "total_intensity_km_per_mol": 14886, "highest_polar_longitudinal_frequency_cm-1": 1521, "lines": [{"frequency_cm-1": -27, "symmetry": "A2", "relative_intensity": null, "raman_active": true, "kinetic_energy": "O 73%"}, {"frequency_cm-1": 29, "symmetry": "A2", "relative_intensity": null, "raman_active": true, "kinetic_energy": "In 96%"}, {"frequency_cm-1": 44, "symmetry": "A1 (∥ c)", "relative_intensity": 0, "raman_active": true, "kinetic_energy": "In 92%"}, {"frequency_cm-1": 46, "symmetry": "B1 (∥ a)", "relative_intensity": 5, "raman_active": true, "kinetic_energy": "In 63%, O 23%"}, {"frequency_cm-1": 50, "symmetry": "B2 (∥ b)", "relative_intensity": 0, "raman_active": true, "kinetic_energy": "In 92%"}, {"frequency_cm-1": 55, "symmetry": "A1 (∥ c)", "relative_intensity": 1, "raman_active": true, "kinetic_energy": "In 70%, O 15%"}, {"frequency_cm-1": 57, "symmetry": "B2 (∥ b)", "relative_intensity": 0, "raman_active": true, "kinetic_energy": "In 70%, Nb 15%"}, {"frequency_cm-1": 102, "symmetry": "A1 (∥ c)", "relative_intensity": 0, "raman_active": true, "kinetic_energy": "O 74%"}, {"frequency_cm-1": 109, "symmetry": "B2 (∥ b)", "relative_intensity": 0, "raman_active": true, "kinetic_energy": "O 81%", "motion": "bends B₂O₅ groups"}, {"frequency_cm-1": 116, "symmetry": "A1 (∥ c)", "relative_intensity": 0, "raman_active": true, "kinetic_energy": "Nb 61%, O 37%"}, {"frequency_cm-1": 157, "symmetry": "A2", "relative_intensity": null, "raman_active": true, "kinetic_energy": "O 84%", "motion": "turns B₂O₅ groups"}, {"frequency_cm-1": 166, "symmetry": "B1 (∥ a)", "relative_intensity": 0, "raman_active": true, "kinetic_energy": "O 88%", "motion": "turns B₂O₅ groups"}, {"frequency_cm-1": 168, "symmetry": "B2 (∥ b)", "relative_intensity": 0, "raman_active": true, "kinetic_energy": "O 67%, Nb 32%"}, {"frequency_cm-1": 188, "symmetry": "A2", "relative_intensity": null, "raman_active": true, "kinetic_energy": "O 74%, Nb 24%"}, {"frequency_cm-1": 189, "symmetry": "B1 (∥ a)", "relative_intensity": 0, "raman_active": true, "kinetic_energy": "O 87%"}, {"frequency_cm-1": 200, "symmetry": "A1 (∥ c)", "relative_intensity": 0, "raman_active": true, "kinetic_energy": "O 93%"}, {"frequency_cm-1": 201, "symmetry": "B1 (∥ a)", "relative_intensity": 0, "raman_active": true, "kinetic_energy": "O 94%"}, {"frequency_cm-1": 229, "symmetry": "B2 (∥ b)", "relative_intensity": 0, "raman_active": true, "kinetic_energy": "O 92%"}, {"frequency_cm-1": 240, "symmetry": "A1 (∥ c)", "relative_intensity": 0, "raman_active": true, "kinetic_energy": "O 94%"}, {"frequency_cm-1": 245, "symmetry": "A2", "relative_intensity": null, "raman_active": true, "kinetic_energy": "O 93%", "motion": "bends B₂O₅ groups"}, {"frequency_cm-1": 248, "symmetry": "B2 (∥ b)", "relative_intensity": 8, "raman_active": true, "kinetic_energy": "O 62%, Nb 32%"}, {"frequency_cm-1": 272, "symmetry": "A1 (∥ c)", "relative_intensity": 0, "raman_active": true, "kinetic_energy": "O 80%, Nb 20%", "motion": "turns B₂O₅ groups"}, {"frequency_cm-1": 281, "symmetry": "B1 (∥ a)", "relative_intensity": 20, "raman_active": true, "kinetic_energy": "O 57%, Nb 38%"}, {"frequency_cm-1": 281, "symmetry": "B2 (∥ b)", "relative_intensity": 0, "raman_active": true, "kinetic_energy": "O 88%"}, {"frequency_cm-1": 291, "symmetry": "A2", "relative_intensity": null, "raman_active": true, "kinetic_energy": "O 94%"}, {"frequency_cm-1": 307, "symmetry": "A1 (∥ c)", "relative_intensity": 12, "raman_active": true, "kinetic_energy": "O 65%, Nb 30%"}, {"frequency_cm-1": 315, "symmetry": "A2", "relative_intensity": null, "raman_active": true, "kinetic_energy": "O 54%, Nb 43%"}, {"frequency_cm-1": 316, "symmetry": "B1 (∥ a)", "relative_intensity": 6, "raman_active": true, "kinetic_energy": "O 95%"}, {"frequency_cm-1": 332, "symmetry": "A1 (∥ c)", "relative_intensity": 17, "raman_active": true, "kinetic_energy": "O 81%, Nb 18%", "motion": "bends B₂O₅ groups"}, {"frequency_cm-1": 342, "symmetry": "B2 (∥ b)", "relative_intensity": 0, "raman_active": true, "kinetic_energy": "O 58%, Nb 40%"}, {"frequency_cm-1": 372, "symmetry": "B2 (∥ b)", "relative_intensity": 0, "raman_active": true, "kinetic_energy": "O 77%, Nb 20%"}, {"frequency_cm-1": 519, "symmetry": "A1 (∥ c)", "relative_intensity": 10, "raman_active": true, "kinetic_energy": "O 88%", "motion": "bends B₂O₅ groups"}, {"frequency_cm-1": 534, "symmetry": "B1 (∥ a)", "relative_intensity": 10, "raman_active": true, "kinetic_energy": "O 68%, B 19%", "motion": "bends B₂O₅ groups"}, {"frequency_cm-1": 550, "symmetry": "A2", "relative_intensity": null, "raman_active": true, "kinetic_energy": "O 70%, B 24%", "motion": "bends B₂O₅ groups"}, {"frequency_cm-1": 566, "symmetry": "B2 (∥ b)", "relative_intensity": 0, "raman_active": true, "kinetic_energy": "O 87%", "motion": "bends B₂O₅ groups"}, {"frequency_cm-1": 622, "symmetry": "B1 (∥ a)", "relative_intensity": 11, "raman_active": true, "kinetic_energy": "O 79%, B 20%", "motion": "bends B₂O₅ groups"}, {"frequency_cm-1": 636, "symmetry": "A2", "relative_intensity": null, "raman_active": true, "kinetic_energy": "O 77%, B 20%", "motion": "bends B₂O₅ groups"}, {"frequency_cm-1": 654, "symmetry": "A2", "relative_intensity": null, "raman_active": true, "kinetic_energy": "B 84%, O 16%", "motion": "bends B₂O₅ groups"}, {"frequency_cm-1": 655, "symmetry": "B1 (∥ a)", "relative_intensity": 0, "raman_active": true, "kinetic_energy": "B 84%, O 16%", "motion": "bends B₂O₅ groups"}, {"frequency_cm-1": 673, "symmetry": "B2 (∥ b)", "relative_intensity": 44, "raman_active": true, "kinetic_energy": "B 49%, O 47%", "motion": "bends B₂O₅ groups"}, {"frequency_cm-1": 679, "symmetry": "A1 (∥ c)", "relative_intensity": 2, "raman_active": true, "kinetic_energy": "B 72%, O 27%", "motion": "bends B₂O₅ groups"}, {"frequency_cm-1": 693, "symmetry": "A1 (∥ c)", "relative_intensity": 0, "raman_active": true, "kinetic_energy": "O 89%", "motion": "stretches Nb–O"}, {"frequency_cm-1": 698, "symmetry": "B2 (∥ b)", "relative_intensity": 14, "raman_active": true, "kinetic_energy": "O 70%, B 25%", "motion": "stretches Nb–O"}, {"frequency_cm-1": 727, "symmetry": "A1 (∥ c)", "relative_intensity": 0, "raman_active": true, "kinetic_energy": "O 89%", "motion": "bends B₂O₅ groups"}, {"frequency_cm-1": 728, "symmetry": "B2 (∥ b)", "relative_intensity": 7, "raman_active": true, "kinetic_energy": "O 84%, B 15%", "motion": "bends B₂O₅ groups"}, {"frequency_cm-1": 921, "symmetry": "A1 (∥ c)", "relative_intensity": 3, "raman_active": true, "kinetic_energy": "O 74%, B 26%", "motion": "stretches B–O symmetrically"}, {"frequency_cm-1": 929, "symmetry": "B2 (∥ b)", "relative_intensity": 0, "raman_active": true, "kinetic_energy": "O 79%, B 18%", "motion": "stretches B–O symmetrically"}, {"frequency_cm-1": 1069, "symmetry": "A2", "relative_intensity": null, "raman_active": true, "kinetic_energy": "O 93%", "motion": "stretches B–O symmetrically"}, {"frequency_cm-1": 1079, "symmetry": "B1 (∥ a)", "relative_intensity": 9, "raman_active": true, "kinetic_energy": "O 96%", "motion": "stretches B–O symmetrically"}, {"frequency_cm-1": 1198, "symmetry": "B1 (∥ a)", "relative_intensity": 79, "raman_active": true, "kinetic_energy": "B 59%, O 41%", "motion": "stretches B–O antisymmetrically"}, {"frequency_cm-1": 1200, "symmetry": "A2", "relative_intensity": null, "raman_active": true, "kinetic_energy": "B 59%, O 41%", "motion": "stretches B–O antisymmetrically"}, {"frequency_cm-1": 1306, "symmetry": "A2", "relative_intensity": null, "raman_active": true, "kinetic_energy": "B 71%, O 29%", "motion": "stretches B–O antisymmetrically"}, {"frequency_cm-1": 1312, "symmetry": "B1 (∥ a)", "relative_intensity": 26, "raman_active": true, "kinetic_energy": "B 74%, O 26%", "motion": "stretches B–O antisymmetrically"}, {"frequency_cm-1": 1323, "symmetry": "A1 (∥ c)", "relative_intensity": 100, "raman_active": true, "kinetic_energy": "B 75%, O 25%", "motion": "stretches B–O"}, {"frequency_cm-1": 1330, "symmetry": "B2 (∥ b)", "relative_intensity": 1, "raman_active": true, "kinetic_energy": "B 70%, O 30%", "motion": "stretches B–O symmetrically"}, {"frequency_cm-1": 1349, "symmetry": "A1 (∥ c)", "relative_intensity": 8, "raman_active": true, "kinetic_energy": "B 65%, O 35%", "motion": "stretches B–O"}, {"frequency_cm-1": 1508, "symmetry": "B2 (∥ b)", "relative_intensity": 10, "raman_active": true, "kinetic_energy": "B 67%, O 33%", "motion": "stretches B–O antisymmetrically"}]}, "ground_state": {"method": "r²SCAN", "program": "dft", "energy_above_hull_meV_per_atom": 55, "magnetic_order": "none"}, "notes_on_the_results": {"notes": ["The Born charges, as means over directions and each element's atoms, are 1.86 for In, 6.64 for Nb, 2.70 for B and −2.32 for O. A line's dipole needn't follow from the mean Born charges, since their principal values run from 1.21 to 2.40 for In, from 0.85 to 4.06 for B and from −5.38 to −0.60 for O.", "The lowest vibration at Γ, at 27i cm⁻¹, is too near zero to tell whether the crystal would distort."]}, "run_times": {"this_property": ["r²SCAN DFPT Γ-point phonons, permittivity and Born charges with their ground state (20 atoms, 60 k-points, further k-points of its own for the field's response): 1.8 min on 16 vCPUs (Intel Xeon)."]}}